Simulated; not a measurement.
{"formula": "Ag5SbS4", "space_group": "Immm", "property": "electric field gradients and quadrupole couplings", "method": {"name": "r²SCAN", "program": "dft", "known_error": "In our tests on 74 crystals, 83 quadrupole couplings of various elements lay typically 10% from the measured ones, and within 25% four times in five, though small ones can be far off."}, "notes": ["The gradients are for atoms at rest. Vzz is the tensor's principal value of largest size. A coupling is the size of eQVzz/h, for the isotope's tabulated quadrupole moment Q (Stone, IAEA, INDC(NDS)-0833, 2021). A site's number counts its element's sites in the structure's order.", "Spin–orbit coupling is left out, which can move the gradients at and beside Sb. In our tests it moved some heavy elements' by next to nothing, and Bi's in Bi₂Se₃ by over half.", "The remaining notes are on the crystal's structure and ground state.", "r²SCAN puts Cu's and Ag's filled d levels too high, so such a compound's gap is typically 0.6 to 1.1 eV too narrow, and can close."], "caution": "Some of these results are doubtful; see the notes after them.", "values": {"sites": {"Ag1": {"Vzz_1e21_V_per_m2": 12.2, "asymmetry": 0.17}, "Ag2": {"Vzz_1e21_V_per_m2": -6.88, "asymmetry": 0.4}, "Sb": {"Vzz_1e21_V_per_m2": -1.21, "asymmetry": 0.12, "Vzz_axis": "along a", "isotope": "121Sb", "quadrupole_coupling_size_MHz": 15.9, "highest_NQR_line_MHz": 4.75}, "S1": {"Vzz_1e21_V_per_m2": 2.82, "asymmetry": 0.92, "isotope": "33S", "quadrupole_coupling_size_MHz": 4.73, "highest_NQR_line_MHz": 2.68}, "S2": {"Vzz_1e21_V_per_m2": -7.92, "asymmetry": 0.34, "isotope": "33S", "quadrupole_coupling_size_MHz": 13.3, "highest_NQR_line_MHz": 6.77}}}, "structure": {"cell": {"a": 3.969, "b": 7.39, "c": 14.326}, "sites": [["Ag", "2a", 0, 0, 0], ["Ag", "8l", 0, 0.2689, 0.3212], ["Sb", "2d", 0.5, 0, 0.5], ["S", "4h", 0, 0.2619, 0.5], ["S", "4j", 0.5, 0, 0.3085]], "relaxed_in": "r²SCAN", "starting_structure": "a calculated one from the Alexandria database"}, "ground_state": {"method": "r²SCAN", "program": "dft", "energy_above_hull_meV_per_atom": 107, "magnetic_order": "none"}, "notes_on_the_results": {"notes": ["By Löwdin's projections, Sb's p orbital along the axis of Vzz holds 0.76 electrons, and the two across it 0.75 each on average. These counts move charge from anions to cations, so they compare only between sites with like neighbours, and to about 0.03 electron. In our tests an imbalance of under 0.2 electron followed the gradient poorly.", "Where the asymmetry is near 1, Vzz's sign and axis say little.", "The remaining notes are on the crystal's structure and ground state.", "Another structure of this formula, a measured one (COD 9013429) in space group Cmc2_1, lies 98 meV per atom below the crystal."]}, "run_times": {"this_property": ["r²SCAN single point with electric field gradients (10 atoms, 192 k-points): 13 s on 4 vCPUs (Intel Xeon).", "r²SCAN single point (10 atoms, 192 k-points): 16 s on 4 vCPUs (Intel Xeon).", "Together these used 1.9 vCPU-minutes."]}}